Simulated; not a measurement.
{"formula": "Ba2NpN3", "space_group": "Cmme", "property": "relaxed structure and formation energy", "method": {"name": "r²SCAN", "program": "dft", "known_error": "On compounds of Pa to Cm in our tests, with or without rVV10, it missed over 50 measured formation enthalpies by 0.07 to 0.08 eV per atom and 147 volumes by 2.2% on average."}, "notes": ["A learned potential took the relaxation's first steps, and DFT finished it. No distortion of lower symmetry was looked for, except any that an order of spins or orbitals brings, so the crystal may be unstable against one.", "The values with spin–orbit coupling rest on a further run, with no atom moved and the spins started along c. All the others leave it out. With Pa to Cm we haven't tested the coupling's effect on the formation energy against measurement, and it can differ much between functionals and between programs.", "The hull is built from a list of measured and predicted phases of these elements, in the same method. Most of those were relaxed by a learned potential and then loosely by DFT, which in a few left the potential's cell as it was.", "In our tests the cohesive energies of Th to Cm missed by up to 1 eV per atom.", "A label such as N1 counts that element's sites, in the structure's order.", "The formation energy is relative to bcc Ba, α-Np and N₂ molecules.", "A partly filled 5f shell has several states in r²SCAN, and a calculation can end in one that is up to 0.1 eV per atom above the lowest, with another gap and another ranking of the magnetic orders.", "The moments on neptunium are the spins alone, without the orbital moment, which opposes the spin and is usually as large or larger. The real moments on neptunium, and their order, may be quite different, or they may vanish.", "Neptunium has no stable isotope, so this crystal is radioactive.", "Its two gaps alone don't show whether spin–orbit coupling has inverted the bands.", "With spin–orbit coupling a gap in r²SCAN is usually too narrow, unless the bands are inverted, so it needn't be nearer the real one than the gap without.", "r²SCAN can choose the wrong magnetic order, or give one to a crystal that really has none."], "structure": {"cell": {"a": 6.113, "b": 13.705, "c": 5.962}, "sites": [["Ba", "8m", 0, 0.0986, 0.2364], ["Np", "4g", 0, 0.25, 0.7469], ["N", "4e", 0.25, 0.25, 0], ["N", "8m", 0, 0.1072, 0.7303]], "relaxed_in": "r²SCAN", "before_relaxation": {"source": "a calculated one from the Alexandria database", "space_group": "Cmme", "cell": {"a": 6.148, "b": 13.854, "c": 6.059}, "sites": [["Ba", "8m", 0, 0.0991, 0.2381], ["Np", "4g", 0, 0.25, 0.7513], ["N", "4e", 0.25, 0.25, 0], ["N", "8m", 0, 0.1079, 0.7311]]}}, "values": {"formation_energy_eV_per_atom": -1.125, "energy_above_hull_meV_per_atom": 11, "cohesive_energy_eV_per_atom": 4.93, "band_gap_eV": 0.45, "gap_is_direct": false, "least_direct_gap_eV": 0.47, "density_g_per_cm3": 7.36, "volume_Å3_per_atom": 20.81, "magnetic_order": "antiferromagnetic", "kind_of_order_is_decided_in_this_method": true, "net_moment_μB_per_formula_unit": 0.0, "formation_energy_with_spin_orbit_eV_per_atom": -1.149, "band_gap_with_spin_orbit_eV": 0.34, "dimensions_of_bonding": 3, "is_polar": false, "nearest_neighbours_Å": {"Np–N": 1.96, "Ba–N": 2.83}, "neighbours": {"Ba": "7 N at 2.83 to 3.07 Å", "Np": "4 N (2 at 1.96 and 2 at 2.15 Å) [NpN₄, with angles of 91, 92 and 174°]", "N1": "2 Np at 2.15 Å (180° apart) and 4 Ba at 2.94 Å", "N2": "1 Np at 1.96 Å and 5 Ba at 2.83 to 3.07 Å"}, "shortest_distances_of_other_pairs_Å": {"Ba–Np": 3.58, "Ba–Ba": 3.91}, "lowest_mixture_of_other_formulas": [{"formula": "Ba4NpN4", "space_group": "P-1", "share_of_atoms": 0.462, "formation_energy_eV_per_atom": -0.969, "structure_is_by_analogy": true}, {"formula": "Ba3Np4N9", "space_group": "R-3m", "share_of_atoms": 0.41, "formation_energy_eV_per_atom": -1.346, "structure_is_by_analogy": true}, {"formula": "Ba4NpN5", "space_group": "I4", "share_of_atoms": 0.128, "formation_energy_eV_per_atom": -0.945, "structure_is_from": "Alexandria"}], "energy_above_that_mixture_meV_per_atom": -5}, "notes_on_the_results": {"notes": ["Through its 7 N, Ba shares faces with 2 Ba and 1 Np, edges with 7 Ba and 2 Np, and corners with 6 Ba and 2 Np. Through its 4 N, Np shares faces with 2 Ba, edges with 4 Ba, and corners with 4 Ba and 2 Np (Np–N–Np 180°).", "The crystal lies 11 meV per atom above another structure of this formula, one built by analogy with a form of Ba₂PuN₃, in space group Cmcm. That structure has a formation energy of −1.136 eV per atom and 20.7 Å³ per atom, and is listed with 12 atoms in its primitive cell. On its own mesh of k-points, that structure's gap is 0.2 eV in r²SCAN (a full calculation may find another magnetic order, and a gap that differs by about 1 eV).", "The relaxed crystal is itself among the listed phases, one from Alexandria.", "Its gap is called direct or indirect in the zone of the magnetic cell, which is twice as large as the crystal's primitive cell and folds its bands. r²SCAN puts the filled 5f levels of neptunium too high and the empty ones too low, so the real gap may be much wider than r²SCAN's."]}, "run_times": {"relaxation_and_ground_state": ["The learned potential PET-OMat, first guess at the structure, which DFT may not use (12 atoms): 9 s on 4 vCPUs (Intel Xeon).", "r²SCAN single point, 13 runs: from 20 s (12 atoms, 48 k-points, light settings) to 2.1 min (12 atoms, 160 k-points, spin-polarised) on 4 vCPUs (Intel Xeon), summing to 13 min.", "r²SCAN single point, 15 runs (spin-polarised): from 12 s (12 atoms, 48 k-points, light settings) to 98 s (24 atoms, 80 k-points) on 16 vCPUs, summing to 9.8 min.", "r²SCAN relaxation (12 atoms, 96 k-points, spin-polarised, 8 steps): 75 s on 16 vCPUs (Intel Xeon).", "r²SCAN single point with band energies, 4 runs (24 atoms, spin-polarised): from 41 s (80 k-points, bands at 7 k-points) to 79 s (80 k-points, bands at 37 k-points) on 16 vCPUs, summing to 3.5 min.", "r²SCAN+SOC single point with band energies, 2 runs (24 atoms, 32 k-points): 3.4 min (bands at 10 k-points) and 13 min (with a search for the band edges over many further k-points) on 16 vCPUs (AMD EPYC).", "Together these used 9.2 vCPU-hours."]}}